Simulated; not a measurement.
{"formula": "Cs2NaCrH6", "space_group": "P-3m1", "property": "magnetic ordering temperature, exchange couplings and magnons", "method": {"name": "r²SCAN fit to collinear orders' energies, with a classical Monte Carlo", "program": "The DFT code and UppASD 6.0.2", "known_error": "On insulators in our tests, it came within a quarter of the measured ordering temperature for 8 of 17, and was mostly too high."}, "notes": ["These values belong to the calculated collinear order, which may well not be the real one, and another order would have others.", "The couplings are from the energies of collinear orders, with the relaxed crystal held. 12 runs were made, in cells of up to 40 atoms. The k-meshes have 12 to 36 points.", "The model leaves out anisotropy, which can hold a collinear order against a small gain.", "The Curie–Weiss temperature is much rougher than an ordering temperature, and can have the wrong sign where couplings compete.", "A coupling's neighbours are the number of such pairs that an atom of its first site has, on average.", "With the same couplings, quantum spins S would have mean-field and Curie–Weiss temperatures (S + 1)/S times as large as these classical ones.", "For Cr, Mn, Fe and Ni, r²SCAN's couplings are about 1.2 to 2.2 times too strong (judging by Alaei et al., arXiv:2504.15764). Classical spins order too low, which partly hides that in the temperature.", "The remaining notes are on the crystal's structure and ground state.", "r²SCAN can choose the wrong magnetic order, or give one to a crystal that really has none."], "caution": "Some of these results are doubtful; see the notes after them.", "values": {"neel_temperature_K": null, "mean_field_temperature_K": null, "curie_weiss_temperature_K": -3.9, "model_keeps_the_order": false, "magnon_bandwidth_meV": null, "mean_spins_with_what_they_induce_μB": {"Cr": 3.0}, "chief_couplings": [{"pair": "Cr–Cr", "distance_Å": 5.61, "neighbours": 2, "spins": "opposed", "J_meV": -0.26}, {"pair": "Cr–Cr", "distance_Å": 6.35, "neighbours": 6, "spins": "67% opposed", "J_meV": -0.09}, {"pair": "Cr–Cr", "distance_Å": 8.48, "neighbours": 12, "spins": "33% opposed", "J_meV": 0.0}]}, "structure": {"cell": {"a": 6.353, "c": 5.611}, "sites": [["Cs", "2d", "1/3", "2/3", 0.2923], ["Na", "1a", 0, 0, 0], ["Cr", "1b", 0, 0, 0.5], ["H", "6i", 0.1294, 0.8706, 0.6837]], "relaxed_in": "r²SCAN", "starting_structure": "a calculated one from the Alexandria database"}, "ground_state": {"method": "r²SCAN", "program": "dft", "energy_above_hull_meV_per_atom": 0, "magnetic_order": "antiferromagnetic"}, "notes_on_the_results": {"notes": ["They are fitted to E = −Σ J e·e over pairs of unit vectors, so a positive J favours parallel spins. There are 3 couplings, out to 8.5 Å, which take in those of longer bonds. The fit misses the energies by 0.00 meV per spin, where those energies span 0.86 meV per spin.", "All of one atom's couplings add up to: Cr +0.70 meV. In such a sum each counts as positive where it favours this order. In the model, parallel spins lie 0.86 meV per spin above this order, with the structure held.", "Cooled in UppASD, the model ends in a spiral or canted state, 0.05 meV per spin below this order. That gain is 12.0% of the cooled state's energy. In that state the Cr–Cr pairs at 6.35 Å that are parallel in this order have a mean cosine of −0.50, and the Cr–Cr pairs at 6.35 Å that are opposed in this order have a mean cosine of −0.50.", "In a classical Monte Carlo (UppASD) the cooled state orders at 1.7 K, against 3.1 K in mean field. Since that state isn't the collinear order that was calculated, neither of its temperatures is given as a value.", "The remaining notes are on the crystal's structure and ground state.", "Without a U, the gap in r²SCAN of a compound with moments on an open d shell can be several times too narrow."]}, "run_times": {"this_property": ["r²SCAN single point, 6 runs (20 atoms, spin-polarised): from 10 s (36 k-points) to 22 s (24 k-points) on 4 vCPUs (Intel Xeon), summing to 1.7 min.", "r²SCAN single point, 6 runs (40 atoms, 12 k-points, spin-polarised): 6 to 32 s each on 16 vCPUs, summing to 91 s.", "UppASD, classical Heisenberg Monte Carlo temperature scan with the model's ground state (2 spins and 20 couplings per cell, supercells of some thousands of spins): 32 s on 16 vCPUs (AMD EPYC).", "Together these used 40 vCPU-minutes."]}}